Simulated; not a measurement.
{"material": "amorphous Si₅₁Sr₃₀Al₁₉ oxynitride with 19% N", "nominal_atomic_percent": {"Al": 7.71, "N": 11.29, "O": 48.15, "Si": 20.68, "Sr": 12.17}, "how_its_cells_were_made": "The learned potential PET-MAD-S 1.6 cooled 6 melts of about 100 atoms (starting temperature 3800 to 4300 K) at 84 to 94 K/ps, with its pressure corrected to DFT's, to 45% of their starting temperature, and then to 300 K in a few ps. VASP, in r²SCAN+rVV10 without spin, then relaxed each glass's atoms and volume at 0 K. Springs kept the hot anions from pairing. So fast a quench leaves more disorder than a real glass has, and the composition may really crystallise or unmix.", "cell": "Number 5 of 6. One cell's values scatter about the glass's.", "atoms_in_the_cell": {"Al": 7, "N": 11, "O": 48, "Si": 21, "Sr": 12}, "structure": {"method": "A learned potential's quench, last relaxed in r²SCAN+rVV10 by our DFT code.", "cubic_cell_side_angstrom": 11.132, "positions_angstrom": {"Al": [[3.6, 3.22, 7.77], [9.43, 9.86, 10.64], [7.35, 0.09, 0.52], [5.38, 7.57, 10.91], [7.99, 5.48, 4.8], [2.81, 9.17, 0.53], [10.49, 6.75, 9.91]], "N": [[0.45, 4.59, 2.36], [7.93, 9.7, 3.99], [5.52, 0.6, 10.99], [8.35, 1.69, 0.17], [8.01, 10.66, 9.75], [5.79, 4.95, 1.58], [3.19, 4.83, 8.56], [1.19, 6.68, 9.42], [3.71, 10.34, 1.61], [3.53, 7.66, 11.02], [4.07, 8.03, 5.55]], "O": [[7.0, 4.01, 5.05], [3.07, 10.53, 6.2], [10.08, 9.69, 5.76], [5.0, 5.65, 5.56], [1.4, 9.39, 1.61], [2.4, 9.33, 3.92], [5.91, 0.31, 4.75], [9.26, 1.73, 8.51], [7.84, 4.35, 10.9], [9.65, 1.56, 5.85], [7.92, 6.42, 6.32], [8.7, 10.17, 1.08], [1.93, 9.34, 10.03], [8.1, 1.3, 3.72], [10.26, 11.06, 3.68], [10.46, 3.31, 0.15], [5.92, 6.02, 10.19], [1.77, 0.65, 2.97], [6.39, 0.13, 2.14], [4.33, 1.87, 2.06], [8.85, 3.77, 2.07], [1.65, 0.47, 8.76], [3.39, 8.03, 8.3], [5.2, 3.36, 6.84], [9.76, 8.21, 10.53], [6.23, 7.62, 1.35], [10.23, 8.34, 3.46], [9.59, 4.94, 4.31], [2.43, 2.78, 6.56], [7.98, 8.44, 7.9], [5.38, 3.39, 10.67], [10.89, 10.8, 10.44], [2.48, 5.96, 4.51], [0.53, 4.25, 8.61], [1.69, 4.51, 11.06], [6.79, 1.89, 9.05], [1.36, 8.41, 6.05], [4.52, 6.64, 3.15], [10.49, 2.46, 3.5], [9.22, 6.19, 8.79], [6.07, 8.72, 9.73], [4.18, 1.9, 8.88], [10.31, 7.39, 6.85], [7.2, 6.42, 3.5], [4.58, 3.46, 4.18], [0.06, 9.53, 8.14], [10.5, 5.93, 0.34], [6.29, 10.38, 7.64]], "Si": [[8.84, 3.28, 0.47], [6.24, 4.72, 11.11], [4.78, 0.49, 1.39], [10.18, 4.03, 3.1], [5.39, 4.08, 5.41], [8.24, 1.28, 9.59], [0.23, 4.61, 0.69], [5.96, 6.39, 2.4], [9.59, 9.61, 4.18], [8.83, 7.06, 7.52], [3.94, 6.62, 4.69], [2.8, 9.11, 5.52], [1.74, 4.97, 9.4], [7.08, 9.57, 8.79], [9.66, 1.32, 4.31], [2.53, 7.71, 9.6], [2.31, 10.34, 2.64], [5.41, 1.94, 9.93], [7.07, 11.09, 3.7], [11.06, 8.83, 6.69], [0.83, 10.39, 9.3]], "Sr": [[6.48, 2.87, 2.74], [3.37, 1.39, 4.81], [10.96, 0.84, 1.45], [3.31, 4.14, 2.1], [1.07, 7.21, 2.94], [0.28, 2.1, 7.57], [1.29, 5.62, 6.64], [6.4, 8.88, 5.71], [5.01, 6.33, 7.95], [8.7, 7.74, 1.68], [3.91, 10.55, 8.43], [7.33, 1.64, 6.66]]}}, "density": {"method": "The volume that VASP's r²SCAN+rVV10 gave after the learned potential's quench.", "known_error": "It was 4% from the measured density (root mean square) in 45 oxide glasses and dense films.", "g_per_cm3": 3.31}, "thermal_conductivity": {"method": "Calculated by the harmonic theory of Allen and Feldman, in r²SCAN+rVV10 without spin, by our plane-wave PAW DFT code. That relaxed the cell's atoms again at its volume, to 0.003 eV/Å, and found its force constants by perturbation theory, at 500 eV and Γ. They were interpolated to 4×4×4 wavevectors, with the long-ranged forces of the Born charges. A mode's diffusivity sums its couplings to the others by the heat flux, and we gave that sum's delta function a Gaussian's standard deviation of 1.4 meV, which is four spacings of the lower half of the modes. The modes have Bose–Einstein statistics, and the structure is frozen at every temperature. Anharmonicity, the long free paths of sound waves, any electrons' heat and a film's interfaces are left out.", "known_error": "It usually reads low, and it failed its check on films. For about 55 bulk oxide glasses at room temperature, it gave a median 0.8 of the measured value, and 0.65 to 1.1 for eight in ten. About a quarter of those were measured as diffusivities, which we multiplied by our own heat capacities. For 19 oxide and nitride films the median was 0.8 too, but that range was 0.5 to 1.6, and it predicted the changes between one laboratory's films no better than assuming none. In–Zn and In–Ga–Zn oxides read 0.45 to 0.75, and no oxide of Hf or Zr could be checked. Other temperatures are nearly unchecked, and the cold values can be much lower still, as Si₃N₄'s was at 100 K.", "at_300_k_w_per_m_k": 0.749, "along_x_y_and_z_at_300_k_w_per_m_k": [0.745, 0.702, 0.799], "by_temperature_w_per_m_k": {"100 K": 0.388, "150 K": 0.527, "200 K": 0.625, "250 K": 0.696, "300 K": 0.749, "400 K": 0.821, "500 K": 0.866, "600 K": 0.895}}, "dielectric_response": {"method": "Perturbation theory in r²SCAN+rVV10 by our DFT code, on a shifted 2×2×2 mesh, with the ions' part from the harmonic modes at Γ. One soft mode can dominate that part in a cell.", "known_error": "These weren't themselves checked against measurements. In 356 oxide cells both constants were a median 2% above those of a method in VASP, whose static constant erred by about 25% against measured oxides. That one was 1.6 to 1.8 times too high for five of nine films with much La or Zr, and only 0.4 to 0.6 of the four highest measured constants, those of Nb₂O₅, SrTa₂O₆, LaLuO₃ and a bismuth borate.", "electronic_dielectric_constant": 2.82, "static_dielectric_constant": 8.8, "mean_born_charges_e": {"Al": 2.57, "N": -2.13, "O": -1.83, "Si": 3.03, "Sr": 2.45}}, "run_times": ["r²SCAN+rVV10 relaxation, perturbation theory with a field and Allen–Feldman sums in our DFT code (99 atoms): 442 s on 16 vCPUs (AMD EPYC)."]}